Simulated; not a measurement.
{"formula": "HoCoO3", "space_group": "Pnma", "property": "the band gap in LAK, TASK, mTASK or HLE17, semilocal stand-ins for a hybrid", "method": {"name": "a meta-GGA made for gaps, starting from the crystal as relaxed in r²SCAN+U (U = 2.3 eV on Co)", "program": "VASP 6.6.1", "settings": {"functional": "mTASK"}, "run_in": "mTASK", "in_general": "Each meta-GGA is self-consistent on the ground state's structure and magnetic order, without spin–orbit coupling. Against measured gaps, our mean signed errors for s–p semiconductors and for insulators over 4.5 eV were: TASK +0.1 and −0.5 eV, mTASK +0.4 and +0.5, LAK −0.2 and −2.4, HLE17 −0.3 and −1.7, and r²SCAN −0.6 and −2.5. All were low for oxides with empty d shells, and TASK averaged −0.7 in oxides and fluorides. VASP gives the levels, and our own scripts find the band edges. Any check in GPAW calls Libxc through a wrapper of our own for LAK and HLE17, and makes some of its PAW files afresh.", "caveats": ["Our PAW files hold the 4f electrons of Ho in the core, as those of a trivalent ion, so its 4f moments and levels are left out unless a method treats that shell by name."]}, "structure": {"cell": {"a": 5.403, "b": 7.334, "c": 5.105}, "sites": [["Ho", "4c", 0.0714, 0.25, 0.4805], ["Co", "4a", 0, 0, 0], ["O", "4c", 0.4725, 0.25, 0.6], ["O", "8d", 0.1991, 0.5503, 0.6935]], "relaxed_in": "r²SCAN+U (U = 2.3 eV on Co)", "starting_structure": "a measured one from the Crystallography Open Database"}, "values": {"band_gap_in_mTASK_in_eV": 1.35, "excess_of_the_least_direct_gap_over_the_band_gap_in_mTASK_in_eV": 0}, "notes_on_the_results": {"notes": ["Band gap in mTASK, by VASP, on the structure that r²SCAN+U gave: 1.35 eV, direct, at Γ.", "Band gap in r²SCAN+U itself, by our DFT code in the ground state: 1.94 eV, indirect, from the zone-boundary point k = (0.5, 0, 0.5) to Γ. Here k is in the reciprocal axes of the conventional cell."]}, "run_times": {"this_calculation": ["VASP, mTASK ground state and band-edge search (20 atoms, 54 k-points): 14 min on 16 vCPUs (AMD EPYC)."]}}